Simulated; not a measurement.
{"formula": "Zn2GaO2N", "space_group": "Cmc2_1", "property": "relaxed structure and formation energy", "method": {"name": "r²SCAN", "program": "dft", "known_error": "On oxides and halides in our tests, it missed measured formation enthalpies by 0.07 eV per atom and volumes by 1% on average. Its competing phases and elements may have used any of our builds. Put on one zero, their energies agreed within 0.13 meV per atom in nine of ten, but about one magnetic run in fifty ended in another state."}, "notes": ["A learned potential took the relaxation's first steps, and DFT finished it. No distortion of lower symmetry was looked for, except any that an order of spins or orbitals brings, so the crystal may be unstable against one.", "The hull is built from a list of measured and predicted phases of these elements, in the same method. Most of those were relaxed by a learned potential and then loosely by DFT, which in a few left the potential's cell as it was.", "The formation energy is relative to hcp Zn, α-Ga, O₂ molecules and N₂ molecules.", "Our list of phases has no other structure of this formula, so none was compared.", "The gap of an oxide of Zn, Cd, In or tetravalent Sn in r²SCAN is often half the real one."], "structure": {"cell": {"a": 9.607, "b": 5.59, "c": 5.229}, "sites": [["Zn", "8b", 0.1613, 0.1707, 0], ["Ga", "4a", 0, 0.3443, 0.4941], ["O", "8b", 0.1602, 0.1729, 0.6118], ["N", "4a", 0, 0.3433, 0.1331]], "relaxed_in": "r²SCAN", "before_relaxation": {"source": "a calculated one from the Alexandria database", "space_group": "Cmc2_1", "cell": {"a": 9.757, "b": 5.667, "c": 5.305}, "sites": [["Zn", "8b", 0.1607, 0.1716, 0], ["Ga", "4a", 0, 0.3452, 0.4928], ["O", "8b", 0.1598, 0.1735, 0.6109], ["N", "4a", 0, 0.3442, 0.1332]]}}, "values": {"formation_energy_eV_per_atom": -1.297, "energy_above_hull_meV_per_atom": 18, "cohesive_energy_eV_per_atom": 4.01, "band_gap_eV": 1.57, "gap_is_direct": true, "least_direct_gap_eV": 1.57, "density_g_per_cm3": 5.83, "volume_Å3_per_atom": 11.7, "magnetic_order": "none", "dimensions_of_bonding": 3, "is_polar": true, "nearest_neighbours_Å": {"Ga–N": 1.89, "Ga–O": 1.91, "Zn–N": 1.95}, "neighbours": {"Zn": "1 N at 1.95 Å and 3 O (2 at 2.01 and 1 at 2.03 Å) [ZnNO₃ tetrahedron]", "Ga": "2 N at 1.89 Å and 2 O at 1.91 Å [GaN₂O₂ tetrahedron]", "O": "1 Ga at 1.91 Å and 3 Zn (2 at 2.01 and 1 at 2.03 Å)", "N": "2 Ga at 1.89 Å and 2 Zn at 1.95 Å"}, "shortest_distances_of_other_pairs_Å": {"Zn–Zn": 3.1, "Zn–Ga": 3.12, "Ga–Ga": 3.14}, "lowest_mixture_of_other_formulas": [{"formula": "ZnGaON", "space_group": "P3m1", "share_of_atoms": 0.667, "formation_energy_eV_per_atom": -1.154, "structure_is_from": "our own calculations"}, {"formula": "ZnO", "space_group": "P6_3mc", "share_of_atoms": 0.333, "formation_energy_eV_per_atom": -1.636, "structure_is_from": "the Materials Project"}], "energy_above_that_mixture_meV_per_atom": 18}, "notes_on_the_results": {"notes": ["Through its 3 O and 1 N, Zn shares corners with 7 Zn (Zn–N/O–Zn 105 to 109°) and 5 Ga. Through its 2 O and 2 N, Ga shares corners with 10 Zn and 2 Ga (Ga–N–Ga 112°).", "No moments survive from a start with parallel spins.", "The band gap is direct, at Γ."]}, "run_times": {"relaxation_and_ground_state": ["r²SCAN single point, 2 runs (12 atoms): 15 s (72 k-points, spin-polarised) and 18 s (256 k-points) on 4 vCPUs (Intel Xeon 6975P-C).", "r²SCAN relaxation (12 atoms, 72 k-points, 4 steps): 18 s on 4 vCPUs (Intel Xeon Platinum 8375C).", "r²SCAN single point with band energies, 2 runs (12 atoms, 72 k-points): 5 s (bands at 4 k-points) and 17 s (bands at 84 k-points) on 4 vCPUs.", "Together these used 4.9 vCPU-minutes."]}}